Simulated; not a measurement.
{"property": "XPS core-level shifts at a defect", "host": "β-Ga₂O₃", "formula": "Ga2O3", "space_group": "C2/m", "defect": "Al on a site of Ga next to an interstitial Li", "symbol": "Al_Ga–Li_i(+1)", "charge": 1, "series": ["Core-level shifts of Al in β-Ga₂O₃", "Core-level shifts of Li in β-Ga₂O₃", "Core-level shifts of the host's atoms around a guest on a site of Ga next to an interstitial Li in β-Ga₂O₃"], "method": "Every value is calculated by DFT, and not measured, in the plane-wave PAW program VASP 6.6.1. The cell has 170 sites, on a lattice from r²SCAN in our DFT code, with one mean-value k-point, a cutoff of 410 eV, a finer grid for the density than usual and the PAW files Al_GW, Ga_d_GW, Li_GW and O. The start is the lowest state of this charge in an earlier search of many sites, shapes and spins, in r²SCAN and HSE06. Its relaxation is in the meta-GGA r²SCAN, as a closed shell. That state's bonds, charges and core levels are used to choose at most three atoms, within 5.5 Å of the defect. On that structure, r²SCAN, the screened hybrid HSE06 and the GGA PBEsol give each one's binding energy as the difference of two total energies (ΔSCF), without and with a whole core hole. Its electron leaves the cell, the valence electrons relax, and the atoms and the other core electrons are held. The hole has no spin, and there is no spin–orbit coupling. Such an energy holds a constant of the PAW file, so only its shift is given, from a reference in the same supercell. Our own code aligns each cell with the perfect one by its far atoms' core levels, and takes out the potential of a charged defect's images, as Kumagai and Oba's point charges (Phys. Rev. B 89, 195205) in the crystal's calculated static permittivity. Bader charges are from critic2, with the smooth valence density summed in the whole density's basins, so they can differ from all-electron ones. The warm-ups start from neutral atoms' density, which in a charged cell draws a harmless warning from VASP's mixer (BRMIX).", "definitions": "A positive shift is to a higher binding energy. It's that between two peaks of one sample, with one Fermi level, in the limit of few defects. A defect that moves the Fermi level also moves all the peaks together, which isn't counted. A charged defect's own potential is counted, with no screening by free carriers or by a nearby defect of the other sign. The initial-state part is from the Kohn–Sham core level in the ground state, and the screening part is the rest, which is negative where the electrons screen the hole better than at the reference. The final state is the one that an SCF with a closed shell reached, and there are no satellites, widths or intensities. Few atoms lie beside a dilute defect, so a shift doesn't show that its peak could be seen. A small v is a vacancy.", "lab_check": "This method missed its lab check, whose mark was a mean miss of 25%. On 36 shifts of a host's atom with one or two known bonds changed, r²SCAN's mean miss was 0.63 eV, or 56% of the measured shifts' mean size (59% in HSE06 and 52% in PBEsol). Of the 34 that were measured at 0.3 eV or more, it gave 33 the right sign and 1 almost no shift, but it gave the smaller shift of Si–H in silicon the wrong sign. All are lines of O, C, Si, Ge or As, so no metal's line was checked, and none was measured at a lone defect in a bulk crystal. They are of the same bond at a surface, at an interface or in a film, where its strain, screening and charge differ. Our shift was too large in 13 of the 14 where our defect was charged (mostly O–H), and too small in 15 of the 22 where it was neutral. On 6 shifts between two forms of a guest, mostly in heavily doped or implanted samples, r²SCAN's mean miss was 2.55 eV (89%), with every sign right. Most of that miss is from two shifts in SiO₂ between forms of opposite charge, which it made about 2.5 times too large.", "known_error": "In our tests in r²SCAN, a cell about twice as large moved 35 shifts at 16 charged defects by a mean 0.02 eV (1.5% of their mean size) and at most 0.08, and 12 shifts at 6 neutral ones by a mean 0.04 eV (6%) and at most 0.15, at a deep defect in silicon. A cutoff of 600 eV with harder PAW files for the light elements moved 20 shifts by a mean 0.01 eV (0.7%). Like atoms' core levels in the perfect cells differ by up to 0.04 eV, and mostly by under 0.01, so a shift of under 0.1 eV means little. Searching 61 defects again, with three times the random moves, found a lower state at 7 of their 183 stable charges (4%).", "notes": ["In our tests on a few gas molecules, the frozen core of this PAW file for Al put two Al 2p shifts a mean 0.15 eV (12%) off all-electron ΔSCF's in PySCF."], "lines": [{"line": "Al 2p", "atom": "Al1", "which": "the defect's own Al", "neighbours_in_r²SCAN": "6 O at 1.87 to 1.99 Å", "Bader_charge_in_r²SCAN_e": 2.53, "against": "the line of Al_Ga(0) in the same crystal", "shift_eV": {"r²SCAN": 0.4, "HSE06": 0.41, "PBEsol": 0.39}, "agreement_between_methods": "The three methods agree on the sign. They span 0.02 eV, or 5% of their mean size.", "parts_in_r²SCAN_eV": {"initial_state": 0.4, "screening": 0.0}, "alignment_and_images_included_in_r²SCAN_eV": 0.3, "reference_sites_in_r²SCAN": [{"neighbours": "6 O at 1.88 to 2.00 Å", "Bader_charge_e": 2.53}]}, {"line": "Li 1s", "atom": "Li2", "which": "the defect's own Li", "neighbours_in_r²SCAN": "4 O at 1.76 to 2.26 Å and 4 Ga at 2.31 to 2.60 Å", "Bader_charge_in_r²SCAN_e": 0.82, "against": "the line of Li_Ga(-2) in the same crystal", "shift_eV": {"r²SCAN": 2.23, "HSE06": 2.24, "PBEsol": 2.12}, "agreement_between_methods": "The three methods agree on the sign. They span 0.12 eV, or 5% of their mean size.", "parts_in_r²SCAN_eV": {"initial_state": 2.69, "screening": -0.46}, "alignment_and_images_included_in_r²SCAN_eV": 0.97, "reference_sites_in_r²SCAN": [{"neighbours": "6 O at 1.98 to 2.26 Å", "Bader_charge_e": 0.87}]}, {"line": "O 1s", "atom": "O3", "which": "the O whose bonds the defect changes most, or one of several such, which is on or near a site of its own, 1.8 Å from the nearest part of the defect", "neighbours_in_r²SCAN": "1 Li at 1.76 Å, 2 Ga at 1.90 to 2.00 Å and 1 Al at 1.92 Å", "Bader_charge_in_r²SCAN_e": -1.43, "against": "the line of O on the same kind of site in the perfect crystal", "shift_eV": {"r²SCAN": 0.68, "HSE06": 0.69, "PBEsol": 0.64}, "shift_from_the_mean_line_of_all_its_sites_eV": {"r²SCAN": 0.46, "HSE06": 0.46, "PBEsol": 0.42}, "agreement_between_methods": "The three methods agree on the sign. They span 0.05 eV, or 7% of their mean size.", "parts_in_r²SCAN_eV": {"initial_state": 0.45, "screening": 0.23}, "alignment_and_images_included_in_r²SCAN_eV": 0.29, "reference_sites_in_r²SCAN": [{"share": 0.33, "neighbours": "4 Ga at 1.87 to 2.08 Å", "Bader_charge_e": -1.31, "shift_from_the_mean_eV": 0.1}, {"share": 0.33, "neighbours": "3 Ga at 1.84 to 1.94 Å", "Bader_charge_e": -1.3, "shift_from_the_mean_eV": 0.12}, {"is_this_atom's": true, "share": 0.33, "neighbours": "3 Ga at 1.84 to 1.94 Å", "Bader_charge_e": -1.3, "shift_from_the_mean_eV": -0.22}]}], "structure_in_r²SCAN": {"shape": "One Al lies on a 6-fold site of Ga, with 6 O at 1.87 to 1.99 Å. One Li lies between the sites, with 4 O at 1.76 to 2.26 Å and 4 Ga at 2.31 to 2.60 Å. Those two atoms are 3.08 Å apart. The site of Ga that holds Al is of kind 2 of 2, which has 6 O at 1.94 to 2.07 Å in the perfect crystal.", "largest_force_eV_per_Å": 0.02, "triplet_above_the_closed_shell_at_this_structure_and_k_point_eV": 3.61, "nearest_and_most_shifted_atoms": {"columns": "atom, x, y and z (Å from the defect's middle), Bader charge (e), and initial-state shift (eV; Al 2p, Ga 2p, Li 1s and O 1s) from its own site in the perfect crystal, or for one of the defect's own atoms from its reference", "rows": ["Al1 -0.909 0.762 0.983 +2.53 +0.40", "Li2 0.909 -0.762 -0.983 +0.82 +2.69", "O3 -0.681 -0.704 -0.242 -1.43 +0.45", "O4 1.956 0.696 -1.396 -1.34 +0.52", "O5 1.949 -2.233 -1.395 -1.33 +0.55", "O6 -2.746 0.755 0.652 -1.39 +0.11", "O7 -0.554 2.193 -0.174 -1.40 +0.14", "O8 0.973 0.726 1.570 -1.39 +0.25", "O9 -1.044 2.200 2.330 -1.38 +0.21", "O10 -1.046 -0.714 2.305 -1.38 +0.29", "O11 0.340 -0.773 -3.174 -1.33 +0.37", "Ga12 2.415 -0.770 -2.739 +1.97 +0.65", "Ga13 -1.206 -0.762 -2.065 +1.88 +0.61", "Ga14 2.441 0.791 0.409 +1.89 +0.49", "Ga15 2.456 -2.321 0.402 +1.89 +0.49", "O16 3.388 -0.762 0.666 -1.29 +0.39", "O17 2.421 0.737 -3.998 -1.30 +0.52", "O18 2.427 -2.283 -3.993 -1.30 +0.52"]}, "references": {"Al_Ga(0)": "One Al lies on a 6-fold site of Ga, with 6 O at 1.88 to 2.00 Å. The site of Ga that holds Al is of kind 2 of 2, which has 6 O at 1.94 to 2.07 Å in the perfect crystal.", "Li_Ga(-2)": "One Li lies on a 6-fold site of Ga, with 6 O at 1.98 to 2.26 Å. The site of Ga that holds Li is of kind 2 of 2, which has 6 O at 1.94 to 2.07 Å in the perfect crystal."}, "primitive_cell_Å": ["0.0000 3.0398 0.0000", "-1.3888 0.0000 5.6410", "6.1283 -1.5199 0.0022"], "supercell_matrix": [[-2, -2, -1], [-4, 1, 0], [1, -1, -2]], "nearest_image_Å": 12.6}, "run_times": ["r²SCAN relaxation in VASP, with core levels and a triplet's single point, 3 runs (170 to 171 atoms): 914 to 2,228 s each on 16 vCPUs (AMD EPYC).", "r²SCAN relaxation of the perfect cell in VASP, with core levels (170 atoms): 1,010 s on 16 vCPUs (AMD EPYC).", "r²SCAN single point in VASP, and its Bader charges in critic2, 4 runs (170 to 171 atoms): 424 to 876 s each on 16 vCPUs (AMD EPYC).", "r²SCAN single points without a core hole and with each, in VASP, from a semilocal warm-up, 4 runs (170 to 171 atoms): 685 to 2,066 s each on 16 vCPUs (AMD EPYC, Intel Xeon).", "HSE06 single point without a core hole, in VASP, from a semilocal warm-up, 4 runs (170 to 171 atoms): 2,395 to 3,637 s each on 16 vCPUs (AMD EPYC, Intel Xeon).", "HSE06 single point with a core hole, in VASP, from a semilocal warm-up, 8 runs (170 to 171 atoms): 2,317 to 3,707 s each on 16 vCPUs (AMD EPYC, Intel Xeon).", "PBEsol single points without a core hole and with each, in VASP, from a semilocal warm-up, 4 runs (170 to 171 atoms): 421 to 1,301 s each on 16 vCPUs (AMD EPYC, Intel Xeon).", "PBEsol single point without a core hole, in VASP, from a semilocal warm-up (170 atoms): 371 s on 16 vCPUs (AMD EPYC)."]}